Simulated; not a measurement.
{"formula": "C3H6N4O5", "space_group": "P2_1/c", "property": "electric field gradients and quadrupole couplings", "method": {"name": "r²SCAN+rVV10", "program": "dft", "known_error": "In our tests on 74 crystals, 83 quadrupole couplings of various elements lay typically 10% from the measured ones, and within 25% four times in five, though small ones can be far off."}, "notes": ["The gradients are for atoms at rest. Vzz is the tensor's principal value of largest size. A coupling is the size of eQVzz/h, for the isotope's tabulated quadrupole moment Q (Stone, IAEA, INDC(NDS)-0833, 2021). A site's number counts its element's sites in the structure's order.", "Our tests had no ²H, and no ¹⁴N in a molecule. Where water or a CH₃, NH₃ or NH₄ group turns, a measured coupling is an average, and can be far smaller.", "The remaining notes are on the crystal's structure and ground state.", "In a crystal of molecules, the gap in r²SCAN+rVV10 was typically 35 to 45% narrower than by G₀W₀ in our tests."], "caution": "Some of these results are doubtful; see the notes after them.", "structure": {"cell": {"a": 5.736, "b": 16.766, "c": 7.199, "beta": 114.67}, "sites": [["C", "4e", 0.0724, 0.0642, 0.3298], ["C", "4e", 0.272, 0.195, 0.3871], ["C", "4e", 0.3429, 0.0998, 0.6638], ["H", "4e", 0.013, 0.0144, 0.2246], ["H", "4e", 0.0911, 0.5901, 0.1507], ["H", "4e", 0.1075, 0.2226, 0.4], ["H", "4e", 0.1795, 0.1232, 0.6879], ["H", "4e", 0.3696, 0.2374, 0.331], ["H", "4e", 0.4893, 0.0771, 0.805], ["O", "4e", 0.1558, 0.631, 0.7078], ["O", "4e", 0.22, 0.7159, 0.9525], ["O", "4e", 0.2627, 0.0371, 0.5188], ["O", "4e", 0.2854, 0.0366, 0.0736], ["O", "4e", 0.4642, 0.1533, 0.1225], ["N", "4e", 0.1747, 0.1277, 0.2479], ["N", "4e", 0.2954, 0.6703, 0.8559], ["N", "4e", 0.3206, 0.1038, 0.1445], ["N", "4e", 0.4436, 0.1667, 0.5901]], "relaxed_in": "r²SCAN+rVV10", "starting_structure": "a measured one from the Crystallography Open Database"}, "values": {"sites": {"C1": {"Vzz_1e21_V_per_m2": -4.33, "asymmetry": 0.8}, "C2": {"Vzz_1e21_V_per_m2": -4.1, "asymmetry": 0.83}, "C3": {"Vzz_1e21_V_per_m2": -4.52, "asymmetry": 0.79}, "H1": {"Vzz_1e21_V_per_m2": 2.67, "asymmetry": 0.07, "isotope": "2H", "quadrupole_coupling_size_MHz": 0.185, "highest_NQR_line_MHz": 0.142}, "H2": {"Vzz_1e21_V_per_m2": 2.6, "asymmetry": 0.04, "isotope": "2H", "quadrupole_coupling_size_MHz": 0.18, "highest_NQR_line_MHz": 0.137}, "H3": {"Vzz_1e21_V_per_m2": 2.64, "asymmetry": 0.06, "isotope": "2H", "quadrupole_coupling_size_MHz": 0.182, "highest_NQR_line_MHz": 0.14}, "H4": {"Vzz_1e21_V_per_m2": 2.52, "asymmetry": 0.07, "isotope": "2H", "quadrupole_coupling_size_MHz": 0.174, "highest_NQR_line_MHz": 0.134}, "H5": {"Vzz_1e21_V_per_m2": 2.71, "asymmetry": 0.06, "isotope": "2H", "quadrupole_coupling_size_MHz": 0.187, "highest_NQR_line_MHz": 0.143}, "H6": {"Vzz_1e21_V_per_m2": 2.68, "asymmetry": 0.07, "isotope": "2H", "quadrupole_coupling_size_MHz": 0.185, "highest_NQR_line_MHz": 0.142}, "O1": {"Vzz_1e21_V_per_m2": -20.7, "asymmetry": 0.95, "isotope": "17O", "quadrupole_coupling_size_MHz": 12.8, "highest_NQR_line_MHz": 3.42}, "O2": {"Vzz_1e21_V_per_m2": -20.6, "asymmetry": 0.98, "isotope": "17O", "quadrupole_coupling_size_MHz": 12.8, "highest_NQR_line_MHz": 3.38}, "O3": {"Vzz_1e21_V_per_m2": -18.2, "asymmetry": 0.9, "isotope": "17O", "quadrupole_coupling_size_MHz": 11.3, "highest_NQR_line_MHz": 3.03}, "O4": {"Vzz_1e21_V_per_m2": -21.1, "asymmetry": 0.88, "isotope": "17O", "quadrupole_coupling_size_MHz": 13.1, "highest_NQR_line_MHz": 3.53}, "O5": {"Vzz_1e21_V_per_m2": -20.9, "asymmetry": 0.93, "isotope": "17O", "quadrupole_coupling_size_MHz": 12.9, "highest_NQR_line_MHz": 3.46}, "N1": {"Vzz_1e21_V_per_m2": -11.6, "asymmetry": 0.69, "Vzz_axis": "at 83° to its shortest bond (to N)", "isotope": "14N", "quadrupole_coupling_size_MHz": 5.75, "highest_NQR_line_MHz": 5.3}, "N2": {"Vzz_1e21_V_per_m2": 1.08, "asymmetry": 0.98, "isotope": "14N", "quadrupole_coupling_size_MHz": 0.535, "highest_NQR_line_MHz": 0.532}, "N3": {"Vzz_1e21_V_per_m2": 1.08, "asymmetry": 0.96, "Vzz_axis": "at 68° to its shortest bond (to O)", "isotope": "14N", "quadrupole_coupling_size_MHz": 0.533, "highest_NQR_line_MHz": 0.528}, "N4": {"Vzz_1e21_V_per_m2": -11.6, "asymmetry": 0.7, "Vzz_axis": "at 85° to its shortest bond (to N)", "isotope": "14N", "quadrupole_coupling_size_MHz": 5.71, "highest_NQR_line_MHz": 5.28}}}, "ground_state": {"method": "r²SCAN+rVV10", "program": "dft", "energy_above_hull_meV_per_atom": 612, "magnetic_order": "none"}, "notes_on_the_results": {"notes": ["By Löwdin's projections, N1's p orbital along the axis of Vzz holds 1.62 electrons, and the two across it 1.10 each on average; N2's p orbital along the axis of Vzz holds 1.06 electrons, and the two across it 1.07 each on average; N4's p orbital along the axis of Vzz holds 1.62 electrons, and the two across it 1.11 each on average. These counts move charge from anions to cations, so they compare only between sites with like neighbours, and to about 0.03 electron. In our tests such counts followed large changes of a gradient, but not always those of about 10%.", "Where the asymmetry is near 1, Vzz's sign and axis say little."]}, "run_times": {"this_property": ["r²SCAN+rVV10 single point with electric field gradients (72 atoms, 84 k-points): 33 s on 16 vCPUs (Intel Xeon).", "r²SCAN+rVV10 single point (72 atoms, 84 k-points): 56 s on 16 vCPUs (Intel Xeon).", "Together these used 24 vCPU-minutes."]}}